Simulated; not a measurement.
{"formula": "Sr4N2IF", "space_group": "R-3m", "property": "orbital make-up of the electronic states", "method": {"name": "r²SCAN, with Löwdin's projections of the states", "program": "our DFT code", "known_error": "In our tests on 61 crystals, our DFT code and VASP agreed within 0.05 eV on a centre and 1 point on a share nine times in ten, but another choice of orbitals often changes a share by 10 to 60% of itself, and typically moves a centre by 0.1 eV, or by 0.3 for an early metal's d and 0.7 for a metal's p."}, "notes": ["Our DFT code projects the states on free atoms' orbitals, made orthogonal by Löwdin's method, and our own script averages over energy, so counts and shares are approximate.", "A shell's centre is the mean energy of the middle 80% of its filled states, over all its element's atoms, and its marks are the means around their 10% and 90% points. Its count includes its share of the bonds, so a formally empty shell has one too.", "What a shell has below the lowest energy that is counted, as in the 2s bands of N, O and F, is left out, so its count can be short.", "Energies are from the valence-band top, and states are counted down to −12 eV. A shell may have gaps between its marks, so its centre is a mean and needn't be a level. Weight in a distant band can pull a mark far out, and the centre too.", "The shares of the highest filled and the lowest empty state are means over any states that are degenerate with them. Those within 0.3 eV can differ, since a flatter band nearby can outweigh that state.", "The empty d shell of Sr is projected on for the shares, and not for the counts.", "The d shell of Sr is wide enough to take in part of the neighbours' states, so its weight in the filled states can be too high.", "These states are calculated without spin–orbit coupling, which would split I 5p.", "The remaining notes are on the crystal's structure and ground state.", "The gap in r²SCAN is typically 20 to 30% too narrow, by our tests."], "caution": "Some of these results are doubtful; see the notes after them.", "values": {"filled_shells": {"N 2p": {"electrons_per_atom": 4.9, "centre_eV": -0.31, "lower_mark_eV": -0.8, "upper_mark_eV": 0.0}, "I 5p": {"electrons_per_atom": 5.7, "centre_eV": -3.16, "lower_mark_eV": -4.3, "upper_mark_eV": -1.7}, "F 2p": {"electrons_per_atom": 5.8, "centre_eV": -5.89, "lower_mark_eV": -6.0, "upper_mark_eV": -5.8}}, "shares_within_0.3_eV_of_the_valence_band_top_percent": {"N 2p": 75, "Sr 4d": 20, "I 5p": 1, "the rest": 4}, "shares_within_0.3_eV_of_the_conduction_band_bottom_percent": {"Sr 4d": 11, "N 2p": 3, "the rest": 85}, "shares_of_the_highest_filled_state_percent": {"N 2p": 79, "Sr 4d": 15, "I 5p": 1, "the rest": 4}, "shares_of_the_lowest_empty_state_percent": {"Sr 4d": 6, "the rest": 94}}, "structure": {"cell": {"a": 3.903, "c": 41.43}, "sites": [["Sr", "6c", 0, 0, 0.1272], ["Sr", "6c", 0, 0, 0.396], ["N", "6c", 0, 0, 0.2384], ["I", "3a", 0, 0, 0], ["F", "3b", 0, 0, 0.5]], "relaxed_in": "r²SCAN", "starting_structure": "a calculated one, made by putting other elements into a structure from the Materials Project or the Crystallography Open Database and relaxing it with the learned potential PET-OMat"}, "ground_state": {"method": "r²SCAN", "program": "our DFT code", "energy_above_hull_meV_per_atom": 17, "magnetic_order": "none"}, "notes_on_the_results": {"notes": ["The rest of the states lies in shells that aren't named, such as most elements' outer s, or in no orbital, as between the atoms. At the conduction-band bottom it is so large that the named shells are a poor description. Most metals' empty p shells aren't projected on, so their neighbours' counts and shares take in part of that weight."]}, "run_times": {"this_property": ["Our DFT code, r²SCAN single point with density of states, 2 runs (8 atoms, 8×8×8 k-mesh, 17×17×17 k-mesh for the density of states): 23 to 32 s each on 16 vCPUs (Intel Xeon).", "Of these, the runs added for the analysis of the shells (methods run: r²SCAN) used 6.1 vCPU-minutes.", "Of these, the runs added for the analysis of the band edges (methods run: r²SCAN) used 8.5 vCPU-minutes.", "A calculation may also rest on runs that weren't added for it."]}}